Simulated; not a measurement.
{"formula": "CaYCuS3", "space_group": "Pnma", "property": "relaxed structure and formation energy", "method": {"name": "r²SCAN", "program": "dft", "known_error": "On compounds other than oxides and halides in our tests, it missed measured formation enthalpies by 0.06 eV per atom and volumes by 1.6% on average. Its competing phases and elements may have used any of our builds. Put on one zero, their energies agreed within 0.13 meV per atom in nine of ten, but about one magnetic run in fifty ended in another state."}, "notes": ["A learned potential took the relaxation's first steps, and DFT finished it. No distortion of lower symmetry was looked for, except any that an order of spins or orbitals brings, so the crystal may be unstable against one.", "The hull is built from a list of measured and predicted phases of these elements, in the same method. Most of those were relaxed by a learned potential and then loosely by DFT, which in a few left the potential's cell as it was.", "In our tests the cohesive energies of 22 transition metals missed by 0.4 eV per atom on average, and a compound carries its elements' errors in proportion.", "A label such as S1 counts that element's sites, in the structure's order.", "r²SCAN puts Cu's and Ag's filled d levels too high, so such a compound's gap is typically 0.6 to 1.1 eV too narrow, and can close."], "values": {"formation_energy_eV_per_atom": -1.881, "energy_above_hull_meV_per_atom": 20, "cohesive_energy_eV_per_atom": 5.04, "band_gap_eV": 1.23, "gap_is_direct": true, "least_direct_gap_eV": 1.23, "density_g_per_cm3": 3.75, "volume_Å3_per_atom": 21.29, "magnetic_order": "none", "dimensions_of_bonding": 3, "is_polar": false, "nearest_neighbours_Å": {"Cu–S": 2.32, "Y–S": 2.7, "Ca–S": 2.86}, "neighbours": {"Ca": "7 S (6 at 2.86 to 2.95 and 1 at 3.69 Å) and 3 Cu (1 at 3.17 and 2 at 3.40 Å) [2 more S at 4.23 to 4.25 Å]", "Y": "6 S at 2.70 to 2.77 Å and 2 Cu at 3.17 Å [YS₆ octahedron, angles 85 to 92°]", "Cu": "4 S (1 at 2.32, 2 at 2.39 and 1 at 2.41 Å), 2 Cu at 2.61 Å, 1 Ca at 3.17 Å and 2 Y at 3.17 Å [CuS₄ tetrahedron, angles 99 to 114°]", "S1": "3 Y (2 at 2.76 and 1 at 2.77 Å) and 2 Ca at 2.86 Å", "S2": "1 Cu at 2.32 Å, 2 Y at 2.70 Å and 3 Ca (2 at 2.95 and 1 at 3.69 Å)", "S3": "3 Cu (2 at 2.39 and 1 at 2.41 Å), 1 Y at 2.72 Å and 2 Ca at 2.89 Å"}, "shortest_distances_of_other_pairs_Å": {"Ca–Ca": 3.83, "Y–Y": 3.83, "Ca–Y": 3.95}, "lowest_mixture_of_other_formulas": [{"formula": "YCuS2", "space_group": "Pnma", "share_of_atoms": 0.667, "formation_energy_eV_per_atom": -1.603, "structure_is_from": "the Materials Project"}, {"formula": "CaS", "space_group": "Fm-3m", "share_of_atoms": 0.333, "formation_energy_eV_per_atom": -2.461, "structure_is_from": "the Materials Project"}], "energy_above_that_mixture_meV_per_atom": 8}, "structure": {"cell": {"a": 12.805, "b": 3.83, "c": 10.418}, "sites": [["Ca", "4c", 0.2205, 0.25, 0.0436], ["Y", "4c", 0.0107, 0.25, 0.3275], ["Cu", "4c", 0.4961, 0.25, 0.5848], ["S", "4c", 0.1144, 0.25, 0.5605], ["S", "4c", 0.3613, 0.25, 0.7342], ["S", "4c", 0.3941, 0.25, 0.3908]], "relaxed_in": "r²SCAN", "before_relaxation": {"source": "a calculated one from the Open Quantum Materials Database", "space_group": "Pnma", "cell": {"a": 12.788, "b": 3.839, "c": 10.411}, "sites": [["Ca", "4c", 0.2215, 0.25, 0.0424], ["Y", "4c", 0.0123, 0.25, 0.3277], ["Cu", "4c", 0.4952, 0.25, 0.5862], ["S", "4c", 0.1145, 0.25, 0.562], ["S", "4c", 0.3582, 0.25, 0.7351], ["S", "4c", 0.3926, 0.25, 0.3893]]}}, "notes_on_the_results": {"notes": ["Through its 7 S, Ca shares faces with 2 Ca, edges with 4 Y and 3 Cu, and corners with 4 Ca, 6 Y and 3 Cu. Through its 6 S, Y shares edges with 4 Ca, 4 Y and 2 Cu, and corners with 6 Ca and 1 Cu. Through its 4 S, Cu shares edges with 3 Ca, 2 Y and 2 Cu, and corners with 3 Ca, 1 Y and 2 Cu (Cu–S–Cu 107°).", "The formation energy is relative to fcc Ca, hcp Y (ferromagnetic in r²SCAN, unlike the real metal; the moments lower that metal by about 40 meV per Y atom), fcc Cu and orthorhombic S₈.", "The crystal lies 20 meV per atom above another structure of this formula, one from OQMD in space group Pnma too but with its atoms arranged differently. That structure has a formation energy of −1.901 eV per atom and 20.7 Å³ per atom, and is listed with 24 atoms in its primitive cell. On its own mesh of k-points, that structure's gap is 1.5 eV in r²SCAN.", "No moments survive from a start with parallel spins.", "The band gap is direct, at Γ."]}, "run_times": {"relaxation_and_ground_state": ["The learned potential PET-MAD, first guess at the structure, which DFT may not use (24 atoms): 13 s on 4 vCPUs (AMD EPYC).", "r²SCAN single point (24 atoms, 20 k-points, spin-polarised): 26 s on 4 vCPUs (AMD EPYC).", "r²SCAN single point (24 atoms, 84 k-points): 13 s on 16 vCPUs (AMD EPYC).", "r²SCAN relaxation (24 atoms, 20 k-points, 4 steps): 9 s on 16 vCPUs (AMD EPYC).", "r²SCAN single point with band energies (24 atoms, 20 k-points, bands at 51 k-points): 15 s on 16 vCPUs (AMD EPYC).", "r²SCAN single point with band energies (24 atoms, 20 k-points, bands at 4 k-points): 15 s on 4 vCPUs (AMD EPYC).", "Together these used 13 vCPU-minutes."]}}